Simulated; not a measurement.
{"formula": "Na2Mg(CO3)2", "space_group": "R-3", "property": "a first look at the mean thermal expansion and, from orthorhombic up, each axis's", "method": {"name": "quasi-harmonic phonons in a learned potential, starting from the crystal as relaxed in r²SCAN", "program": "the learned potential PET-OMat", "settings": {"potential": "PET-OMat"}, "run_in": "PET-OMat", "by_quantity": ["Grüneisen parameter: PET-OMat, quasi-harmonic to first order, on a structure that the potential relaxed and DFT didn't, at 300 K", "heat capacity: PET-OMat, quasi-harmonic to first order, at constant pressure, on a structure that the potential relaxed and DFT didn't, at 300 K", "linear thermal expansion: PET-OMat, quasi-harmonic to first order, on a structure that the potential relaxed and DFT didn't, at 300 K; a mean over directions", "mean linear thermal expansion: PET-OMat, quasi-harmonic to first order, on a structure that the potential relaxed and DFT didn't; a mean over directions"], "in_general": "The potential, not DFT, relaxes the crystal, whose phonons are calculated with it pulled and pushed. Grüneisen's relation gives the expansion, at the volume of 0 K. A potential's phonons can change erratically with strain. Which axis expands most is often wrong. The potential gives the forces and stresses. Our own scripts relax the crystal and take its compliance and force constants by finite differences, phonopy interpolates those, and the scripts sum over the modes.", "caveats": ["This first-order formula was chosen here over the full quasi-harmonic one because it matched measured expansions better, and this crystal may have been among those compared."]}, "caution": "Some of these results are doubtful; see the notes after them.", "values": {"mean_linear_thermal_expansion_at_300_K_by_a_learned_potential_in_10⁻⁶/K": 13.6, "mean_linear_thermal_expansion_from_300_to_1000_K_by_a_learned_potential_in_10⁻⁶/K": 15.4, "mean_Grüneisen_parameter_at_300_K_by_a_learned_potential": 0.88, "thermal_pressure_coefficient_at_300_K_by_a_learned_potential_in_MPa/K": 2.22, "Reuss_bulk_modulus_at_300_K_by_a_learned_potential_in_GPa": null, "heat_capacity_at_constant_pressure_at_300_K_by_a_learned_potential_in_J/(K·mol_of_atoms)": 16.9, "thermal_expansion_along_a_at_300_K_by_a_learned_potential_in_10⁻⁶/K": 16.6, "thermal_expansion_along_b_at_300_K_by_a_learned_potential_in_10⁻⁶/K": 16.6, "thermal_expansion_along_c_at_300_K_by_a_learned_potential_in_10⁻⁶/K": 7.6}, "structure": {"cell": {"a": 4.929, "c": 16.25}, "sites": [["Na", "6c", 0, 0, 0.1979], ["Mg", "3a", 0, 0, 0], ["C", "6c", 0, 0, 0.4097], ["O", "18f", 0.0432, 0.451, 0.2556]], "relaxed_in": "r²SCAN", "starting_structure": "a measured one from the Crystallography Open Database"}, "notes_on_the_results": {"notes": ["Thermal expansion, quasi-harmonic to first order, in the learned potential PET-OMat, which learned PBE. The potential itself relaxed the crystal, to 10.86 Å³ per atom, and every value here is for that structure, which DFT didn't relax. The phonons are on a dense mesh, with the crystal pulled and pushed a little. The axes are those of its cell in R-3, with a = 4.99 and c = 16.65 Å. The values along them are very unsure: the length of our pulls alone can part two equivalent directions by 10 × 10⁻⁶/K, as it did when hcp Zr was treated as orthorhombic. It leaves out electrons, spins, defects, melting and other changes of phase, and any anharmonicity beyond the modes' shift with strain.", "At 300 K the mean linear coefficient is 13.6 × 10⁻⁶/K: 16.6 across c and 7.6 along c. The mean coefficient is 6.1 at 100 K, 11.6 at 200 K, 14.5 at 400 K, 15.1 at 500 K, 15.7 at 700 K and 16.1 at 1000 K, and averages 15.4 from 300 to 1000 K. The modes and the stiffness are kept as at 0 K, so a real crystal's coefficient usually rises further when hot.", "At 300 K the coefficient is the mean Grüneisen parameter, 0.88, times the heat capacity, 2.52 J/(K cm³), over three times the bulk modulus, 54.4 GPa by Reuss's bound, all at the volume that zero-point motion gives at 0 K. The first two multiply to the thermal pressure coefficient, by which the pressure rises at fixed volume: 2.22 MPa/K.", "The lowest third of the modes, at 145 cm⁻¹ on average and with 50% of their kinetic energy on O, have a Grüneisen parameter of 0.58, and add 4.3 × 10⁻⁶/K to the mean coefficient. For the middle third (313 cm⁻¹, 56% on O) those are 1.42 and 9.0, and for the highest (1049 cm⁻¹, 57% on O) 0.16 and 0.3.", "If the cell were held, the thermal pressure would grow by 3.41 across c and 1.21 along c, in MPa/K. The compliances that turn that into strain, at the volume of 0 K, are S₁₁ + S₁₂ = 5.22, S₁₃ = −1.01 and S₃₃ = 12.0 per TPa.", "Zero-point motion changes the static crystal's volume by +1.12%, and warming to 300 K by a further +0.73%. The bulk modulus, 62.5 GPa in the static crystal, changes far more steeply with that than a crystal's usually does. So the 49.2 GPa that it comes to when warm isn't counted as a result, and the coefficients, which are divided by it, are less sure. The heat capacity at 300 K is 16.7 J/(K·mol of atoms) at constant volume, and 16.9 at constant pressure."], "on_the_method": {"caveats": ["The phonons are on a dense mesh, with the crystal pulled and pushed a little. The axes are those of its cell in R-3, with a = 4.99 and c = 16.65 Å. The values along them are very unsure: the length of our pulls alone can part two equivalent directions by 10 × 10⁻⁶/K, as it did when hcp Zr was treated as orthorhombic. It leaves out electrons, spins, defects, melting and other changes of phase, and any anharmonicity beyond the modes' shift with strain."]}}, "run_times": {"this_calculation": ["The learned potential PET-OMat, relaxation (11 atoms): 8 s on 4 vCPUs (Intel Xeon).", "The learned potential PET-OMat, relaxation, and quasi-harmonic phonons in supercells (11-atom unit cell): 45 s on 4 vCPUs (Intel Xeon).", "Together these used 3.5 vCPU-minutes."]}}